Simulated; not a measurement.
{"formula": "LaTh3As4", "space_group": "Cmmm", "property": "Bader charges", "method": {"name": "r²SCAN+rVV10, with Bader's analysis of the density", "program": "our DFT code", "known_error": "In our tests on over 100 crystals, our DFT code's and VASP's mean charges of an element differed by 0.01 e in the median, and by about 0.3 e at most, in perchlorates, where our DFT code's match a calculation with all the electrons."}, "notes": ["A Bader charge is not an oxidation state: in a salt it's usually smaller, and in an alloy it also counts how the atoms share the space.", "Our own script averages the atoms' charges, and gives any maximum of the density on a bond between two like atoms of a non-metal or metalloid to those atoms.", "Electrons between the atoms, as in an electride, count as an atom's unless the density has a maximum there.", "The values leave out spin–orbit coupling."], "structure": {"cell": {"a": 8.529, "b": 12.067, "c": 4.263}, "sites": [["La", "2a", 0, 0, 0], ["Th", "2b", 0.5, 0, 0], ["Th", "4f", 0.25, 0.25, 0.5], ["As", "4h", 0.2552, 0, 0.5], ["As", "4i", 0, 0.2523, 0]], "relaxed_in": "r²SCAN+rVV10", "starting_structure": "a calculated one from the Alexandria database"}, "values": {"mean_charges_e": {"La": 1.56, "Th": 1.86, "As": -1.79}, "mean_basin_volumes_Å3": {"La": 22.5, "Th": 23.8, "As": 31.3}}, "ground_state": {"method": "r²SCAN+rVV10", "program": "our DFT code", "energy_above_hull_meV_per_atom": 3, "magnetic_order": "none"}, "run_times": {"this_property": ["Our DFT code, r²SCAN+rVV10 single point with Bader charges (8 atoms, 384 k-points): 42 s on 4 vCPUs (Intel Xeon)."]}}